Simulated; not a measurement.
{"formula": "RbBeH3", "space_group": "P2_1/c", "property": "refractive index and optical absorption", "method": {"name": "r²SCAN by independent particles, moved to HSE06's gap, without excitons, local fields, phonons or spin–orbit coupling", "program": "dft", "known_error": "In our tests on 54 crystals with direct gaps over 1.2 eV, it missed the refractive index measured below the gap by 3% on average, while Abbe numbers were about a quarter too high, and absorption near the edge was often only half the measured."}, "notes": ["Coordinates of k are in the reciprocal axes of the conventional cell.", "The remaining notes are on the crystal's structure and ground state.", "The gap in r²SCAN is typically 20 to 30% too narrow, by our tests."], "structure": {"cell": {"a": 6.123, "b": 5.041, "c": 11.044, "beta": 116.63}, "sites": [["Rb", "4e", 0.2248, 0.2436, 0.1805], ["Be", "4e", 0.3738, 0.6547, 0.9692], ["H", "4e", 0.2752, 0.7513, 0.5553], ["H", "4e", 0.2766, 0.7453, 0.3351], ["H", "4e", 0.3558, 0.1419, 0.4633]], "relaxed_in": "r²SCAN", "starting_structure": "a guess, made by putting other elements into another crystal's structure, and relaxing or resizing it with learned potentials"}, "values": {"refractive_index_at_long_wavelengths": 1.58, "electronic_permittivity": 2.5, "refractive_index_at_589_nm": 1.61, "refractive_index_at_589_nm_by_polarisation": {"along c": 1.6, "perpendicular to the bc plane": 1.61, "along b": 1.61}, "birefringence_at_long_wavelengths": 0.011, "birefringence_at_589_nm": 0.013, "abbe_number": 35, "onset_of_direct_absorption_at_1_per_μm_eV": 5.83, "onset_above_band_gap_eV": 0.4, "onset_of_direct_absorption_at_10_per_μm_eV": 6.43, "direct_absorption_at_589_nm_per_μm": 0, "efficiency_of_an_ideal_solar_cell_0.5_μm_thick_by_direct_absorption_percent": 0.0}, "ground_state": {"method": "r²SCAN", "program": "dft", "energy_above_hull_meV_per_atom": 0, "magnetic_order": "none"}, "notes_on_the_results": {"notes": ["Every transition is moved up by 0.68 eV, which makes the least direct gap 5.42 eV, as in HSE06. That is also its band gap.", "The transition across r²SCAN's least direct gap, at the zone-boundary point k = (0.5, 0, 0), is forbidden or nearly so: its Kane energy 2|p|²/m is under 0.01 eV. The first transition at that point whose mean Kane energy is 1 eV or more lies 0.85 eV higher.", "Direct absorption that is under 1 per μm, but can still matter in a thick piece, begins at the least direct gap of 5.42 eV.", "The polarisations' onsets lie close together: their spread, from where one reaches 1 per μm to where all do, is 0.06 eV.", "Up to 12 eV, the mean ε₂, smoothed by 0.1 eV, has a peak of 5.0 at 7.8 eV.", "The onsets share the error of HSE06's gap. In our tests on crystals other than halides to which it gave 4 to 6 eV, HSE06 missed 14 measured band gaps by 0.4 eV on average, nearly always too narrow, and 28 edges of absorption by as much, either way."]}, "run_times": {"this_property": ["HSE06 single point with band energies (20 atoms, 18 k-points, bands at 3 k-points): 10 s on 16 vCPUs (Intel Xeon).", "r²SCAN single point with independent-particle optics (20 atoms, 60 k-points, 30-point k-mesh for the optics, 92 bands, k·p interpolation between the k-points): 48 s on 4 vCPUs (Intel Xeon).", "r²SCAN single point with independent-particle optics (20 atoms, 60 k-points, 1 k-point for the optics, 40 empty bands): 11 s on 4 vCPUs (Intel Xeon).", "Together these used 6.6 vCPU-minutes."]}}